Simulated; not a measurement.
{"formula": "BaCa11", "space_group": "P6/mmm", "property": "relaxed structure and formation energy", "method": {"name": "r²SCAN", "program": "dft", "known_error": "On alloys and other crystals with few anions or none in our tests, it missed measured formation enthalpies by 0.05 eV per atom and volumes by 1.5% on average. Its competing phases and elements may have used any of our builds. Put on one zero, their energies agreed within 0.13 meV per atom in nine of ten, but about one magnetic run in fifty ended in another state."}, "notes": ["A learned potential took the relaxation's first steps, and DFT finished it. No distortion of lower symmetry was looked for, except any that an order of spins or orbitals brings, so the crystal may be unstable against one.", "The hull is built from a list of measured and predicted phases of these elements, in the same method. Most of those were relaxed by a learned potential and then loosely by DFT, which in a few left the potential's cell as it was.", "The states at the Fermi level are averaged over about 0.1 eV.", "A label such as Ca1 counts that element's sites, in the structure's order.", "The formation energy is relative to bcc Ba and fcc Ca.", "Our list of phases has no other structure of this formula, so none was compared."], "caution": "Some of these results are doubtful; see the notes after them.", "structure": {"cell": {"a": 12.742, "c": 3.887}, "sites": [["Ba", "1a", 0, 0, 0], ["Ca", "2c", "1/3", "2/3", 0], ["Ca", "3f", 0.5, 0, 0], ["Ca", "6m", 0.1782, 0.3564, 0.5]], "relaxed_in": "r²SCAN", "before_relaxation": {"source": "a calculated one from the Alexandria database", "space_group": "P6/mmm", "cell": {"a": 12.603, "c": 3.843}, "sites": [["Ba", "1a", 0, 0, 0], ["Ca", "2c", "1/3", "2/3", 0], ["Ca", "3f", 0.5, 0, 0], ["Ca", "6m", 0.1773, 0.3546, 0.5]]}}, "values": {"formation_energy_eV_per_atom": 0.029, "energy_above_hull_meV_per_atom": 29, "cohesive_energy_eV_per_atom": 2.05, "band_gap_eV": 0.0, "states_at_fermi_level_per_eV_per_atom": 1.16, "unenhanced_sommerfeld_coefficient_mJ_per_K2_per_mol_of_atoms": 2.73, "density_g_per_cm3": 1.76, "volume_Å3_per_atom": 45.55, "magnetic_order": "antiferromagnetic", "kind_of_order_is_decided_in_this_method": true, "net_moment_μB_per_formula_unit": 0.0, "dimensions_of_bonding": 3, "is_polar": false, "nearest_neighbours_Å": {"Ca–Ca": 3.68, "Ba–Ba": 3.89}, "neighbours": {"Ba": "2 Ba at 3.89 Å (180° apart) and 12 Ca at 4.39 Å", "Ca1": "11 Ca (3 at 3.68, 2 at 3.89 and 6 at 3.94 Å)", "Ca2": "12 Ca (2 at 3.68, 2 at 3.89 and 8 at 4.05 Å) [cuboctahedron]", "Ca3": "10 Ca at 3.89 to 4.05 Å and 2 Ba at 4.39 Å [anticuboctahedron]"}, "lowest_mixture_of_other_formulas": [{"formula": "Ca", "share_of_atoms": 0.917}, {"formula": "Ba", "share_of_atoms": 0.083}], "energy_above_that_mixture_meV_per_atom": 29}, "notes_on_the_results": {"notes": ["The relaxed crystal is itself among the listed phases, one from Alexandria.", "DFT often gives a metal weak moments that the real one lacks, so this one's may not be real."]}, "run_times": {"relaxation_and_ground_state": ["The learned potential PET-MAD, first guess at the structure, which DFT may not use (12 atoms): 14 s on 4 vCPUs (AMD EPYC).", "r²SCAN single point, 4 runs (12 atoms): from 13 s (81 k-points, light settings) to 62 s (90 k-points, spin-polarised, light settings) on 4 vCPUs (AMD EPYC), summing to 2.9 min.", "r²SCAN single point, 6 runs (spin-polarised, light settings): from 14 s (12 atoms, 144 k-points) to 47 s (24 atoms, 72 k-points) on 16 vCPUs (AMD EPYC), summing to 3.0 min.", "r²SCAN relaxation, 3 runs (spin-polarised): from 38 s (12 atoms, 208 k-points, 2 steps) to 3.1 min (24 atoms, 104 k-points, 3 steps) on 16 vCPUs (AMD EPYC), summing to 4.5 min.", "r²SCAN single point with band energies (24 atoms, 104 k-points, bands at 54 k-points, spin-polarised): 3.8 min on 16 vCPUs (AMD EPYC).", "Together these used 3.2 vCPU-hours."]}}